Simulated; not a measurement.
{"formula": "Pd5Ag", "space_group": "Cmmm", "property": "orbital make-up of the electronic states", "method": {"name": "r²SCAN, with Löwdin's projections of the states", "program": "our DFT code", "known_error": "In our tests on 61 crystals, our DFT code and VASP agreed within 0.05 eV on a centre and 1 point on a share nine times in ten, but another choice of orbitals often changes a share by 10 to 60% of itself, and typically moves a centre by 0.1 eV, or by 0.3 for an early metal's d and 0.7 for a metal's p."}, "notes": ["Our DFT code projects the states on free atoms' orbitals, made orthogonal by Löwdin's method, and our own script averages over energy, so counts and shares are approximate.", "A shell's centre is the mean energy of the middle 80% of its filled states, over all its element's atoms, and its marks are the means around their 10% and 90% points. Its count includes its share of the bonds, so a formally empty shell has one too.", "Energies are from the Fermi level, and states are counted down to −12 eV. A shell may have gaps between its marks, so its centre is a mean and needn't be a level. Weight in a distant band can pull a mark far out, and the centre too.", "Densities of states are of both spins, and are converged to about 5%, except beside narrow peaks and in dips. Those at the Fermi level are averaged over about 0.1 eV, so beside a steep edge they take in its tail.", "The rest of the states lies in shells that aren't named, such as most elements' outer s, or in no orbital, as between the atoms. Most metals' empty p shells aren't projected on, so their neighbours' counts and shares take in part of that weight."], "caution": "The crystal's structure or ground state is in some doubt; see the notes after the results.", "structure": {"cell": {"a": 3.937, "b": 11.882, "c": 3.923}, "sites": [["Pd", "2a", 0, 0, 0], ["Pd", "4i", 0, 0.3315, 0], ["Pd", "4j", 0, 0.167, 0.5], ["Ag", "2c", 0.5, 0, 0.5]], "relaxed_in": "r²SCAN", "starting_structure": "a calculated one from the Alexandria database"}, "values": {"filled_shells": {"Pd 4d": {"electrons_per_atom": 9.3, "centre_eV": -2.33, "lower_mark_eV": -4.5, "upper_mark_eV": -0.5}, "Ag 4d": {"electrons_per_atom": 9.8, "centre_eV": -4.16, "lower_mark_eV": -5.2, "upper_mark_eV": -1.8}}, "states_at_the_fermi_level_per_eV_per_atom": 1.2, "mean_states_per_eV_per_atom_in_ranges_from_the_fermi_level": {"−1.5 to 0 eV": 1.84, "−0.3 to 0 eV": 1.55, "0 to 0.3 eV": 0.83, "0 to 1.5 eV": 0.39}, "shares_at_the_fermi_level_percent": {"Pd 4d": 91, "Ag 4d": 2, "the rest": 7}, "states_at_the_fermi_level_per_eV_per_atom_of_its_element": {"Pd 4d": 1.31, "Ag 4d": 0.13}}, "ground_state": {"method": "r²SCAN", "program": "our DFT code", "energy_above_hull_meV_per_atom": 11, "magnetic_order": "ferromagnetic", "kind_of_order_is_decided_in_this_method": false}, "notes_on_the_results": {"notes": ["Within 1.5 eV of the Fermi level the density of states, per eV and atom and averaged over about 0.1 eV, is highest (2.24) at −0.45 eV. Within 1.5 eV of the Fermi level it is lowest (0.20) at +0.80 eV.", "The remaining notes are on the crystal's structure and ground state.", "The magnetic order is undecided, since the lowest states are too close to rank with confidence. DFT often gives a metal weak moments that the real one lacks, so this one's may not be real."]}, "run_times": {"this_property": ["Our DFT code, r²SCAN single point with density of states, 2 runs (6 atoms, 5,508-point k-mesh for the density of states, spin-polarised): 61 s (900 k-points) and 76 s (14×14×14 k-mesh) on 16 vCPUs (AMD EPYC)."]}}